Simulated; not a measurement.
{"fragment": "CHNH", "formula": "CH2N", "face": "NiAl(100)", "about": "Part of a network of reactions for the thermal atomic layer deposition of NiAl on itself. The slab was cut from the crystal at rev-vdW-DF2's lattice (a = 2.881 Å), and is 8.6 Å thick, with its lowest 57% of atoms held and Al outermost. In rev-vdW-DF2 its surface energy is 26% above that of the lowest face that was tried, (110), at chemical potentials midway between those of the film's equilibria with its two neighbouring solids. In rev-vdW-DF2's tests of this slab with Cl, CO and an adatom, a finer k-mesh than the energies' moved an energy of adsorption by up to 0.02 eV (1.4%), a wider cell (where the site was the same) by 0.007 eV (0.4%), and more held layers by 0.03 eV (1.9%), where the percentages are of those energies' mean size.", "method": "Plane-wave PAW DFT. rev-vdW-DF2 made the structures and vibrations, from starts that learned potentials proposed, and r²SCAN+rVV10, optB88-vdW and RPBE are single points on those structures. optB88-vdW is close kin to rev-vdW-DF2, so their agreement shows little, and RPBE has no dispersion, so it binds large fragments too weakly. A star marks what is adsorbed. Each fragment is alone in its cell on a clean face, where a film that grows is crowded and rough. Energies are electronic, with no zero-point energy unless they say so. The slab is Al48Ni36, with its lowest 48 atoms held, in a cell of 1.00 nm² by 25 Å, with a dipole correction. Its k-mesh is 2×2 shifted for structures and 3×3 shifted for energies, which are extrapolated from a Gaussian smearing of 0.2 eV. Each energy had a search for lower electronic states. rev-vdW-DF2's also tested for a magnet, and the other methods have spin only where it found one. Free molecules and solids were relaxed in rev-vdW-DF2 too, in cells and meshes of their own, and each method has one cutoff for them and the slab. Atoms count as bonded within 1.22 times the sum of their covalent radii plus 0.1 Å, and hollows of different stacking aren't told apart. Wavenumbers are with the slab held still, so by the reduced mass the stretch of a bond to one of its atoms is too low, by up to about half where that atom is much the lighter.", "search": "The learned potential PET-MAD relaxed 40 starts, which were made by docking it at random sites. It then tried 16 changes to the lowest. Another learned potential relaxed 96 more starts. DFT relaxed 2 of the proposed structures.", "known_errors": ["Against 9 binding energies of H, O and small molecules on Ru, Rh and Ir, derived from measurements, the mean absolute error was 0.33 eV (29% of the mean size) in rev-vdW-DF2, 0.49 (43%) in r²SCAN+rVV10, 0.33 (29%) in optB88-vdW and 0.29 (25%) in RPBE. In rev-vdW-DF2, all of them were too strong. RPBE's error is mostly that of NH₃ and two alkanes, which it binds too weakly or not at all. In rev-vdW-DF2, 7 differences between them of over 0.2 eV (0.61 on average) were 25% off, and 100% had the right sign. So rev-vdW-DF2 missed our pass mark (0.2 eV and 25%, with differences under 50% off and 85% right in sign). Trends between faces are barely tested. No measured case had a halogen, a precursor or a large ligand, or was on Mo or a compound.", "A random 75 early fragments were searched again, about three times as hard and from another seed. In rev-vdW-DF2 that found a state over 0.1 eV lower (3% of a mean formation energy) in 6 of them, by at most 0.8 eV. The larger ones among them had had about 50 to 65 starts on PET-MAD, where later ones have 112."], "formation_energy_eV": {"reaction": "CH4(g) + NH3(g) → CHNH* + 2.5 H2(g)", "rev-vdW-DF2": -0.16, "r²SCAN+rVV10": -0.04, "optB88-vdW": -0.29, "RPBE": 0.56, "range": "0.85 eV, 324% of their mean size (0.25 eV without RPBE)", "signs": "differ, but only by RPBE's"}, "in_rev-vdW-DF2": {"bonded": "C to 2 Al; N to 2 Al", "bonds_to_the_slab_Å": {"C1–Al(s)": [2.04, 2.05], "N3–Al(s)": [1.99, 1.99]}, "own_bonds_Å": {"C1–H2": 1.1, "C1–N3": 1.53, "N3–H4": 1.03}, "bader_charge_e": -2.18, "bader_charges_e": {"C1": -1.0, "H2": 0.01, "N3": -1.54, "H4": 0.35}, "work_function_eV": {"clean": 4.22, "with_it": 3.92}, "largest_move_of_a_slab_atom_Å": 0.28, "wavenumbers_cm-1": "291 341 441 466 536 682 767 814 1062 1231 2973 3352", "poses_and_their_eV_above_it_on_the_structures_mesh": [["C to 2 Al; N to 2 Al", 0.0], ["C to 1 Al; N to 1 Al", 0.64]], "structure_Å": "C1 0.00 0.00 1.39; H2 0.19 0.28 2.44; N3 -0.85 -1.27 1.33; H4 -1.08 -1.61 2.27; Al(s) -0.71 1.38 0.07; Al(s) 1.55 -0.12 0.06; Al(s) -2.31 -1.02 0.00; Al(s) -0.06 -2.52 0.00"}, "run_times": ["a search for a fragment's poses with the learned potential PET-MAD (88 atoms): 135 s on 16 vCPUs (AMD EPYC).", "relaxations with a learned potential, and not DFT (88 atoms): 13 s on one shared H100.", "rev-vdW-DF2 relaxation of a slab, 3 runs (84 to 88 atoms): 50 to 53 s each on 16 vCPUs (AMD EPYC, Intel Xeon).", "rev-vdW-DF2 single point on a slab, with a search for lower electronic states, 3 runs (84 to 88 atoms): 25 to 516 s each on 16 vCPUs (AMD EPYC, Intel Xeon).", "r²SCAN+rVV10 single point on a slab, with a search for lower electronic states, 2 runs (84 to 88 atoms): 172 to 214 s each on 16 vCPUs (Intel Xeon).", "optB88-vdW single point on a slab, with a search for lower electronic states, 2 runs (84 to 88 atoms): 37 to 219 s each on 16 vCPUs (AMD EPYC, Intel Xeon).", "RPBE single point on a slab, with a search for lower electronic states, 2 runs (84 to 88 atoms): 32 to 58 s each on 16 vCPUs (Intel Xeon).", "rev-vdW-DF2 force constants of an adsorbate by finite differences in the DFT code (88 atoms): 1,187 s on 16 vCPUs (Intel Xeon)."]}